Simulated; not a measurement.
{"formula": "CaTe2O5", "space_group": "P2_1/c", "property": "the electronic and static permittivities, Born charges and optical vibrations at Γ", "method": {"name": "the dielectric response, starting from the crystal as relaxed in r²SCAN+D4", "program": "our DFT code", "run_in": "r²SCAN+D4", "as_run": ["Our DFT code calculated the response to a field by perturbation theory in r²SCAN, and the vibrations at Γ from displacements in r²SCAN+D4, for the relaxed crystal."], "by_quantity": ["birefringence: r²SCAN, of the electrons alone, at long wavelengths; in size", "electronic permittivity: r²SCAN", "refractive index: r²SCAN, of the electrons alone, at long wavelengths"], "in_general": "Perturbation theory gives the electronic permittivity and, except in most magnets, the Born charges. Where it can't take the ground state's functional, another stands in. Harmonic vibrations give the ions' part. Against measurements, r²SCAN's electronic permittivity was typically 5% off (HSE06's 2%), at worst 31% high or 66% low, and the top frequency 3%. Across 120 crystals, r²SCAN's static permittivity was typically 4% off below 20, and 21% above. Our DFT code gives the electrons' response and force constants. A repeat uses VASP. Our own scripts take slopes where runs give only forces or Berry phases, impose symmetry and sum rules, find the modes, and apply Gonze and Lee's formulas."}, "notes": ["Our DFT code calculated the response to a field by perturbation theory in r²SCAN, and the vibrations at Γ from displacements in r²SCAN+D4, for the relaxed crystal."], "values": {"electronic_permittivity": "3.62 (in r²SCAN)", "static_permittivity": 12.5, "refractive_index": "1.902 (in r²SCAN)", "birefringence": "0.164 (in r²SCAN)", "lowest_optical_vibration_at_Γ_in_cm⁻¹": 57, "highest_vibration_at_Γ_without_the_longitudinal_shift_in_cm⁻¹": 800, "highest_vibration_at_Γ_with_the_longitudinal_shift_in_cm⁻¹": 801}, "structure": {"cell": {"a": 9.402, "b": 5.677, "c": 11.042, "beta": 115.04}, "sites": [["Ca", "4e", 0.0209, 0.2016, 0.1395], ["Te", "4e", 0.2643, 0.6801, 0.224], ["Te", "4e", 0.3498, 0.1469, 0.4909], ["O", "4e", 0.1173, 0.6446, 0.5876], ["O", "4e", 0.1433, 0.5072, 0.2895], ["O", "4e", 0.2028, 0.5221, 0.8464], ["O", "4e", 0.2273, 0.0926, 0.6003], ["O", "4e", 0.4792, 0.6071, 0.0921]], "relaxed_in": "r²SCAN+D4", "starting_structure": "a measured one from the Crystallography Open Database"}, "notes_on_the_results": {"notes": ["Electronic permittivity ε∞, with the ions held: 3.37 along b, and from 3.49 to 4.00 in the plane of a and c, with a mean of 3.62. Well below the gap and above the vibrations, the mean gives a refractive index of 1.902, and the birefringence is 0.164.", "Born charges in e, as means over directions, with their range over an element's sites: Ca +2.65, Te +3.56 to +3.57, O −2.23 to −1.77.", "Static permittivity, with the ions free and the cell held: 9.99 along b, and from 8.58 to 19.1 in the plane of a and c, with a mean of 12.5. Of the 8.93 that the ions add to the mean, 1.64 comes from the vibration at 63 cm⁻¹ (kinetic energy 70% Te, 19% O and 11% Ca) and 0.76 from that at 262 cm⁻¹ (61% Ca, 22% O and 17% Te). The lowest vibration that adds 0.1 or more is at 59 cm⁻¹ (86% Te and 12% O), and adds 0.22. The polar vibrations' mean frequency, weighted by what each adds and taken over inverse squares, is 109 cm⁻¹.", "Optical vibrations at Γ, without the longitudinal shift, run from 57 to 800 cm⁻¹, and number 93. The lowest one's kinetic energy is 76% Te and 14% O, and the highest one's 92% O. With the field that a long polar wave brings, the highest frequency in any direction is 801 cm⁻¹."]}, "run_times": {"this_calculation": ["Our DFT code, r²SCAN+D4 finite-difference Γ-point phonons with their ground state (32 atoms, 24 k-points): 8.9 min on 16 vCPUs (Intel Xeon).", "Our DFT code, r²SCAN DFPT permittivity and Born charges with their ground state (32 atoms, 24 k-points, further k-points of its own for the field's response): 34 s on 16 vCPUs (Intel Xeon).", "Together these used 2.5 vCPU-hours."]}}